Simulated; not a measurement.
{"formula": "CuHgF4", "space_group": "I4/mcm", "property": "magnetic ground state among collinear orders", "method": {"name": "r²SCAN+U (U = 3 eV on Cu)", "program": "dft", "known_error": "It can choose the wrong order, or give one to a crystal that really has none, and on three antiferromagnets of divalent Cu in our tests, r²SCAN with a U made the strongest coupling 1.3 to 1.9 times the measured one. Its competing phases and elements may have used any of our builds. Put on one zero, their energies agreed within 0.13 meV per atom in nine of ten, but about one magnetic run in fifty ended in another state."}, "notes": ["The moments are spins alone, and a site's is that within a sphere whose radius is about 0.4 of its atom's shortest bond.", "The values with spin–orbit coupling rest on a further run, with no atom moved and the spins started along c. All the others leave it out.", "In our tests on five chlorides and bromides, the gap in r²SCAN with a U was up to 1.5 eV too narrow. We have tested no fluoride, whose gap may be several eV too narrow.", "With spin–orbit coupling a gap in r²SCAN+U is usually too narrow, so it needn't be nearer the real one than the gap without."], "caution": "Some of these results are doubtful; see the notes after them.", "structure": {"cell": {"a": 5.432, "c": 10.458}, "sites": [["Cu", "4d", 0, 0.5, 0], ["Hg", "4a", 0, 0, 0.25], ["F", "16l", 0.1795, 0.6795, 0.1249]], "relaxed_in": "r²SCAN+U (U = 3 eV on Cu)", "starting_structure": "a calculated one, made by putting other elements into a structure from the Materials Project or the Crystallography Open Database and relaxing it with the learned potential PET-OMat"}, "values": {"magnetic_order": "antiferromagnetic", "kind_of_order_is_decided_in_this_method": true, "net_moment_μB_per_formula_unit": 0.0, "site_moments_μB": {"Cu": [0.79, -0.79], "F": [0.05, -0.05]}, "with_spin_orbit": {"sizes_of_spin_moments_μB": {"Cu": 0.78}}, "without_it_on_the_same_k_points": {"sizes_of_spin_moments_μB": {"Cu": 0.79}}, "list_of_orders": [{"order": "the ground state's order (spins opposed in none of the Cu–Cu pairs at 3.84 Å and all at 5.23 Å)", "energy_meV_per_magnetic_atom": -0.8}, {"order": "spins opposed in all of the Cu–Cu pairs at 3.84 Å and none at 5.23 Å", "energy_meV_per_magnetic_atom": -0.5}, {"order": "spins opposed in half of the Cu–Cu pairs at 3.84 Å and none at 5.23 Å", "energy_meV_per_magnetic_atom": -0.3}, {"order": "spins opposed in half of the Cu–Cu pairs at 3.84 Å and half at 5.23 Å", "energy_meV_per_magnetic_atom": -0.3}, {"order": "parallel spins", "energy_meV_per_magnetic_atom": 0}]}, "ground_state": {"method": "r²SCAN+U", "program": "dft", "energy_above_hull_meV_per_atom": 0}, "notes_on_the_results": {"notes": ["By their coarse meshes of k-points, the list's energies can be several meV off.", "The lowest orders that were compared lie within 1 meV per magnetic atom of each other, so in this method the crystal would order only below about 10 K, if at all, unless other pairs of spins couple more strongly.", "Spins are parallel out to 3.84 Å, and opposed in all of the Cu–Cu pairs at 5.23 Å and in none at 5.43 Å. The spins form alternating (001) layers, 5.2 Å apart.", "This is the lowest state found from eight collinear starts. The list's distances and energies, per Cu, are from rougher runs with fewer k-points, on the structure relaxed from parallel spins. With the full k-points, and relaxed only where that promised a gain, this state lies 0.8 meV per Cu below parallel spins. Relaxing this order promised next to no gain, so its structure is the one to which the parallel start relaxed. The list leaves out further states, from −0.1 up.", "The electrons with a U may settle in several states, and this is the lowest that a search found in this cell.", "The ground state's band edges weren't searched for again with spin–orbit coupling, so its gap with that may be too wide."]}}